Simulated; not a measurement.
{"formula": "YSb", "space_group": "Fm-3m", "property": "relaxed structure and ground state", "method": {"name": "revPBE", "program": "dft", "in_general": "The crystal is relaxed with density functional theory in a plane-wave PAW code, using revPBE, a GGA functional, with spin. DFT starts from a learned potential's guess (PET-MAD or PET-OMat) where that lies near the starting structure, and from the starting structure too where the guess goes far. A few collinear magnetic orders are tried wherever a moment survives, and the relaxation keeps the starting symmetry unless such an order lowers it. All this is at 0 K, for perfectly ordered crystals, without zero-point energy, spin–orbit coupling, a Hubbard U or long-range dispersion forces."}, "values": {"volume_Å3_per_atom": 30.47, "density_g_per_cm3": 5.74, "formation_energy_eV_per_atom": -1.167, "band_gap_eV": 0.0, "magnetic_order": "none"}, "structure": {"cell": {"a": 6.247}, "sites": [["Y", "4a", 0, 0, 0], ["Sb", "4b", 0.5, 0.5, 0.5]], "relaxed_in": "revPBE", "starting_structure": "a measured one from the Crystallography Open Database", "before_relaxation": {"space_group": "Fm-3m", "cell": {"a": 6.164}, "sites": [["Y", "4a", 0, 0, 0], ["Sb", "4b", 0.5, 0.5, 0.5]]}}, "measured": ["Measured at an unlisted temperature: a = 6.164 Å (Schmidt and McMasters, Journal of the Less-Common Metals 21, 415, 1970; COD 1539216). The relaxed volume is 4.1% larger."], "notes_on_the_results": {"notes": ["Relaxed YSb: space group Fm-3m, 2 atoms in the primitive cell, 30.47 Å³ per atom, 5.74 g/cm³", "Neighbours: Y has 6 Sb at 3.12 Å [octahedron]. Sb has 6 Y at 3.12 Å [octahedron].", "Formation energy: −1.167 eV per atom, from hcp Y (space group P6_3/mmc) and rhombohedral Sb (space group R-3m).", "Magnetism: no moments. No lower state came from starting with parallel spins.", "Band gap (revPBE): none, so it is a metal. Its electrons could fill whole bands, but these overlap the next by at least 1.02 eV. The density of states at the Fermi level, averaged over about 0.1 eV, is 0.14 per eV per atom."]}, "run_times": {"this_calculation": ["revPBE single point, 4 runs (2 atoms): from 1 s (1,024 k-points, light settings) to 4 s (1,024 k-points, spin-polarised, light settings) on 4 vCPUs, summing to 9 s.", "revPBE relaxation, 2 runs (2 atoms, 4 steps): 4 s (12×12×12 k-mesh) and 8 s (15×15×15 k-mesh) on 4 vCPUs.", "revPBE single point with band energies (2 atoms, 9×9×9 k-mesh, bands at 132 k-points): 2 s on 4 vCPUs (AMD EPYC).", "Together these used 92 vCPU-seconds."]}}